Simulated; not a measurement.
{"formula": "Ag2Al2SeS3", "space_group": "C2", "property": "point defect", "of": {"defect": "Se on Al's site"}, "method": {"name": "r²SCAN supercell at one k-point, searched from several starting structures in PBEsol, corrected for its size, and set against HSE06's band edges", "program": "VASP 6.6.1, with our DFT code for the band edges and the permittivity, and pydefect 0.10.1 for the correction", "known_error": "This sort of defect wasn't checked systematically, but donors' levels deeper than 0.1 eV were 0.4 eV from measured ones on average, and anion vacancies' 0.6 eV; formation energies were 0.5 eV off for Schottky and Frenkel pairs, nearly all in halides, and a like calculation of neutral oxygen vacancies was 0.8 eV off."}, "notes": ["Charges from +3 to −3 were calculated, in a supercell of 48 atoms whose images lie 10.5 Å apart. There, at one mean-value k-point, away from Γ, VASP relaxed 28 defect structures with PBEsol, and then, with r²SCAN, the best at each charge that the defect held. A relaxation stops, often at its first step in the second functional, once it is predicted to gain under 4 meV more in the first or 8 meV in the second, and that gain is counted. One that runs out of steps may have up to 50 meV left. The size correction (after Kumagai and Oba) uses a static permittivity of 7.7 to 8.0 by axis.", "The remaining notes are on the crystal's structure and ground state.", "r²SCAN puts Cu's and Ag's filled d levels too high, so such a compound's gap is typically 0.6 to 1.1 eV too narrow, and can close."], "caution": "Some of these results are doubtful; see the notes after them.", "values": {"host_band_gap_eV": 2.91, "stable_charges": [1, 0, -1, -2, -3], "transition_levels": [{"charges": "+1/0", "above_valence_band_eV": 0.94, "below_conduction_band_eV": 1.98}, {"charges": "0/-1", "above_valence_band_eV": 1.4, "below_conduction_band_eV": 1.52}, {"charges": "-1/-2", "above_valence_band_eV": 2.67, "below_conduction_band_eV": 0.25}, {"charges": "-2/-3", "above_valence_band_eV": 2.68, "below_conduction_band_eV": 0.23}], "formation_energy_with_fermi_level_at_valence_band_top_eV": {"+2": 2.0, "+1": 1.53, "0": 2.47, "-1": 3.87, "-2": 6.54, "-3": 9.22}, "formation_energy_with_fermi_level_in_mid_gap_eV": 2.41, "growth_for_these_energies": {"favours_the_defect": "most", "chemical_potentials_from_elements_at_0_K_eV": {"Se": 0.0, "Al": -2.7}, "in_equilibrium_with": ["elemental Se", "solid AgAlS₂ from the Materials Project", "solid AgSe₂ (structure by analogy)"]}, "opposite_growth": {"chemical_potentials_from_elements_at_0_K_eV": {"Se": -0.74, "Al": -1.49}, "in_equilibrium_with": ["elemental Ag", "solid AgAlSe₂ from the Materials Project", "solid Al₂S₃ from the Materials Project"], "adds_to_formation_energy_eV": 1.95}, "unpaired_electrons": {"+1": 0, "0": 1, "-1": 0, "-2": 1, "-3": 0}, "capture_of_a_carrier": {"charge_before": 0, "captures": "electron", "zero_phonon_line_eV": 1.52, "relaxation_energy_eV": 0.43, "mean_phonon_energy_meV": 28, "huang_rhys_factor": null, "classical_barrier_to_nonradiative_capture_eV": 0.68, "emission_peak_if_radiative_eV": 1.09, "emission_width_at_300_K_eV": 0.37}}, "structure": {"cell": {"a": 11.923, "b": 5.751, "c": 5.847, "beta": 118.53}, "sites": [["Ag", "4c", 0.1339, 0, 0.871], ["Al", "4c", 0.127, 0.5177, 0.3822], ["Se", "2a", 0, 0.2957, 0], ["S", "2b", 0, 0.7198, 0.5], ["S", "4c", 0.2508, 0.267, 0.7026]], "relaxed_in": "r²SCAN", "starting_structure": "a calculated one from the Open Quantum Materials Database"}, "ground_state": {"method": "r²SCAN", "program": "our DFT code", "energy_above_hull_meV_per_atom": 3, "magnetic_order": "none"}, "notes_on_the_results": {"notes": ["Aligned by the mean electrostatic potential, HSE06's valence-band top lies 0.52 eV below r²SCAN's, and its conduction-band bottom 0.11 eV above r²SCAN's, whose gap is 2.29 eV with the supercell's settings. Unless it is said below, a deep level stays put while those edges move, so its depth changes by that edge's shift.", "At a charge of +1, it has 3 S at 2.44 Å and 1 Se at 2.53 Å, where Al had 3 S at 2.26 Å and 1 Se at 2.38 Å. At a charge of 0, with one unpaired electron and 69% of the atoms' spin on one Se and one S, it has 2 S at 2.44 to 2.49 Å and 1 Se at 2.48 Å, where Al had 3 S at 2.26 Å and 1 Se at 2.38 Å (of which 1 S is now 2.98 Å away), and lies 0.7 Å off the site. At a charge of −1, it has 1 Se at 2.47 Å and 2 S at 2.47 to 2.50 Å, where Al had 3 S at 2.26 Å and 1 Se at 2.38 Å (of which 1 S is now 3.29 Å away), and lies 1.0 Å off the site. At a charge of −2, with one unpaired electron and 51% of the atoms' spin on one Se, it has 2 S at 2.28 to 2.66 Å and 1 Al at 2.61 Å, where Al had 3 S at 2.26 Å and 1 Se at 2.38 Å (of which 1 Se is now 3.20 Å away and 1 S is now 3.22 Å away), and lies 1.4 Å off the site, and one S atom has moved 0.9 Å away from the defect's site. At a charge of −3, it has 1 S at 2.30 Å and 1 Al at 2.37 Å, where Al had 3 S at 2.26 Å and 1 Se at 2.38 Å (of which 1 Se is now 3.28 Å away and 2 S are now 2.81 to 3.41 Å away), and lies 1.5 Å off the site, and one S atom has moved 1.0 Å away from the defect's site.", "These energies put the crystal 3 meV per atom above its competing phases of other formulas, which is within the functional's error, so it is taken as level with them, which narrows the chemical potentials' range or fixes them.", "At a charge of 0 the defect can capture an electron from the conduction-band bottom, which frees 1.52 eV. The atoms then move, by 6.9 amu^½ Å in mass-weighted distance, and give 0.43 eV to phonons, so the emission peaks at 1.09 eV. Of that relaxation, 0.09 eV is the correction for the cell's size, mostly for the ions' polarisation beyond it. The motion and its forces are only those within the cell. By the forces that set off that motion, the phonons' mean energy is 28 meV, and so the Huang–Rhys factor is 15. That makes the band 0.26 eV wide at half its height in the cold, and 0.37 eV at 300 K. The two states' parabolas cross 0.68 eV up, which is the classical barrier to capture without light. Any error in HSE06's gap passes into these energies. Stiff modes rule the phonons' mean energy, and far softer ones the atoms' motion, so that Huang–Rhys factor can't be trusted. In our tests in GaN, this method's emission peaks were 0.15 to 0.9 eV too low.", "That near the conduction-band bottom, and at so high a charge, (−1/−2) and (−2/−3) may not lie in the gap at all, given the error of the correction for the cell's size.", "At a charge of +2, where it isn't stable, the last carriers may be the band's own, which only so small a cell holds near the defect. The size correction reaches 2.1 eV, so the energy at a charge of −3 is less sure. The charge −2 is stable by only 0.01 eV, which is within this method's error, so it may not be stable at all. Only the nearest neighbours are listed, so longer bonds may be left out. HSE06 often makes so wide a gap too narrow, by a few tenths of an eV or, in the widest, by over 2 eV, so levels may lie further from one edge or both than is given, and one just inside the true gap may be missed. The edges' error also passes into the formation energies of charged states, and of those with a shallow or localised carrier."]}, "run_times": {"this_property": ["Our DFT code, r²SCAN single point (8 atoms, 60 k-points): 9 s on 4 vCPUs (AMD EPYC).", "Our DFT code, HSE06 single point with band energies (8 atoms, 60 k-points, bands at 3 k-points): 57 s on 16 vCPUs (AMD EPYC).", "Our DFT code, r²SCAN single point with band energies (8 atoms, 5×5×5 k-mesh, bands at 4 k-points): 13 s on 4 vCPUs (AMD EPYC).", "Our DFT code, r²SCAN DFPT Γ-point phonons, permittivity and Born charges with their ground state (8 atoms, 96 k-points, further k-points of its own for the field's response): 37 s on 16 vCPUs (AMD EPYC).", "pydefect, finite-size charge corrections, 38 runs: 2 to 4 s each on 4 vCPUs (AMD EPYC), summing to 84 s.", "Its runs, timed or not, include those on the perfect crystal, and any on an element, but not those behind its hull of competing phases."]}}